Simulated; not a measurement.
{"formula": "HfTi2P", "space_group": "Cmcm", "property": "relaxed structure and formation energy", "method": {"name": "r²SCAN", "program": "dft", "known_error": "On compounds other than oxides and halides in our tests, it missed measured formation enthalpies by 0.06 eV per atom and volumes by 1.6% on average. Its competing phases and elements may have used one too. Put on one zero, their energies agreed within 0.13 meV per atom in nine of ten, but about one magnetic run in fifty ended in another state."}, "notes": ["A learned potential took the relaxation's first steps, and DFT finished it. No distortion of lower symmetry was looked for, except any that an order of spins or orbitals brings, so the crystal may be unstable against one.", "The values with spin–orbit coupling rest on a further run, with no atom moved. All the others leave it out.", "The hull is built from a list of measured and predicted phases of these elements, in the same method. Most of those were relaxed by a learned potential and then loosely by DFT, which in a few left the potential's cell as it was.", "In our tests the cohesive energies of 22 transition metals missed by 0.4 eV per atom on average, and a compound carries its elements' errors in proportion.", "The states at the Fermi level are averaged over about 0.1 eV.", "The formation energy is relative to hcp Hf, ω-Ti (lower in r²SCAN than its usual form) and black P (measured enthalpies usually start from red P or else from white P, which lies higher).", "Our list of phases has no other structure of this formula, so none was compared."], "structure": {"cell": {"a": 3.476, "b": 9.809, "c": 7.763}, "sites": [["Hf", "4c", 0, 0.0558, 0.25], ["Ti", "8f", 0, 0.3586, 0.0439], ["P", "4c", 0, 0.7683, 0.25]], "relaxed_in": "r²SCAN", "before_relaxation": {"source": "a calculated one from the Open Quantum Materials Database", "space_group": "Cmcm", "cell": {"a": 3.487, "b": 9.786, "c": 7.758}, "sites": [["Hf", "4c", 0, 0.0556, 0.25], ["Ti", "8f", 0, 0.3589, 0.044], ["P", "4c", 0, 0.7684, 0.25]]}}, "values": {"formation_energy_eV_per_atom": -0.942, "energy_above_hull_meV_per_atom": 0, "cohesive_energy_eV_per_atom": 5.72, "band_gap_eV": 0.0, "states_at_fermi_level_per_eV_per_atom": 0.71, "unenhanced_sommerfeld_coefficient_mJ_per_K2_per_mol_of_atoms": 1.68, "density_g_per_cm3": 7.66, "volume_Å3_per_atom": 16.55, "magnetic_order": "none", "formation_energy_with_spin_orbit_eV_per_atom": -0.942, "band_gap_with_spin_orbit_eV": 0.0, "states_at_fermi_level_with_spin_orbit_per_eV_per_atom": 0.72, "dimensions_of_bonding": 3, "is_polar": false, "nearest_neighbours_Å": {"Ti–P": 2.52, "Hf–P": 2.71}, "neighbours": {"Hf": "3 P (2 at 2.71 and 1 at 2.82 Å), 10 Ti (4 at 2.99, 4 at 3.05 and 2 at 3.37 Å) and 2 Hf at 3.48 Å", "Ti": "3 P (2 at 2.52 and 1 at 2.60 Å), 6 Ti (3 at 2.83 to 2.86 and 3 at 3.20 to 3.48 Å) and 5 Hf (2 at 2.99, 2 at 3.05 and 1 at 3.37 Å)", "P": "6 Ti (4 at 2.52 and 2 at 2.60 Å) and 3 Hf (2 at 2.71 and 1 at 2.82 Å)"}, "lowest_mixture_of_other_formulas": [{"formula": "Ti3P", "space_group": "P4_2/n", "share_of_atoms": 0.5, "formation_energy_eV_per_atom": -0.927, "structure_is_from": "the Materials Project"}, {"formula": "HfTiP", "space_group": "Pnma", "share_of_atoms": 0.375, "formation_energy_eV_per_atom": -1.214, "structure_is_from": "OQMD"}, {"formula": "Hf", "share_of_atoms": 0.125}], "energy_above_that_mixture_meV_per_atom": -23}, "notes_on_the_results": {"notes": ["Through its 3 P, Hf shares edges with 2 Ti, and corners with 6 Hf (Hf–P–Hf 80 to 140°) and 14 Ti. Through its 3 P, Ti shares edges with 1 Hf and 3 Ti, and corners with 7 Hf and 9 Ti (Ti–P–Ti 87 to 139°).", "The relaxed crystal is itself among the listed phases, one from OQMD.", "No lower state came from starting with parallel or opposed spins. The first, coarse run had moments, which died in the relaxation."]}, "run_times": {"relaxation_and_ground_state": ["The learned potential PET-MAD, first guess at the structure, which DFT may not use (8 atoms): 12 s on 4 vCPUs (Intel Xeon).", "r²SCAN single point, 10 runs (8 atoms): from 12 s (240 k-points, light settings) to 41 s (240 k-points, spin-polarised, light settings) on 4 vCPUs (AMD EPYC), summing to 4.1 min.", "r²SCAN single point, 2 runs (16 atoms, spin-polarised, light settings): 8 s (120 k-points) and 19 s (150 k-points) on 16 vCPUs (AMD EPYC).", "r²SCAN relaxation, 2 runs (8 atoms, 288 k-points, spin-polarised, 7 steps): 18 to 22 s each on 16 vCPUs (AMD EPYC).", "r²SCAN single point with band energies (8 atoms, 400 k-points, bands at 292 k-points): 15 s on 16 vCPUs (AMD EPYC).", "r²SCAN single point with density of states (8 atoms, 144 k-points, 1,152-point k-mesh for the density of states): 26 s on 4 vCPUs (AMD EPYC).", "r²SCAN+SOC single point with density of states (8 atoms, 144 k-points, 1,152-point k-mesh for the density of states): 25 s on 16 vCPUs (AMD EPYC).", "Together these used 48 vCPU-minutes."]}}